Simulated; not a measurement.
{"material": "amorphous B₀.₇Nb₀.₃O₁.₈ on 4H-SiC", "family": "amorphous insulators on GaN and silicon carbide", "design": {"channel": "4H-SiC", "host": "B", "guest": "Nb", "share": 0.3, "nitrogen": 0}, "what": "one periodic stack of amorphous B₀.₇Nb₀.₃O₁.₈ and 4H-SiC(0001), with two interfaces", "formula": "Nb12B28C120H24O84Si120", "method": "Quenched from the melt with the learned potential PET-MAD, and partly relaxed in r²SCAN with the channel's inner planes held. The barriers use this stack's line-up, HSE06 edges for the channel, and dielectric-dependent PBE0 edges for the vibrating glass. The channel is two mirrored halves, whose backs are capped with hydrogen and face each other across a gap.", "check_against_measurements": {"summary": "Barriers for holes were compared with 18 photoemission values from three groups, mostly of simple oxides on GaN. A change of insulator within one group's values was 0.63 eV off, against 1.03 eV for predicting no change, but among the metal oxides alone it was hardly better than predicting no change. Barriers for electrons failed the same check (1.6 eV off, no better than no change), and oxynitrides, the interface's own dipole and the other properties are unchecked.", "properties": {"barrier for holes": {"bar": "missed, with an error in a change of 0.63 eV, where 0.5 was allowed and predicting no change gives 1.03", "least_change_taken_as_resolved": "0.65 eV"}}, "failed": {"barrier for electrons": "an error in a change of 1.63 eV, against a bar of 0.50 and 1.60 for predicting no change"}}, "known_limit": "Against 12 measured cases on GaN and SiC, ten of this method's conduction edges were within about 0.8 eV, as often high as low. MgO's was about 3 eV too low, and that of an oxide of Al and Ti 1.5 eV too high. So a change in the barrier for electrons between insulators was no better than predicting none.", "caveats": ["By our own rule, a cell is partly crystallised if its cations' strongest Bragg peak is over half a perfect crystal's. Glassy ones have 0.15 to 0.4 of it, and some lie between.", "The hybrid's gaps of these glasses can miss those of real films by about 2 eV either way. Silica's is 9.9 eV against a measured 8.9 (Afanas'ev and Stesmans, 2000), and MgO's barriers on GaN are 2.3 eV for holes and 0.1 for electrons, against a measured 1.2 and 2.8 (Supardan and colleagues, 2019)."], "quench_ps": 13.8, "partly_crystallised": false, "strongest_bragg_peak_of_the_cations": 0.189, "barriers_ev": {"electrons": 0.811, "holes": 2.881}, "r2scan_gap_at_one_k_point_ev": 2.009, "largest_force_left_ev_angstrom": 0.132, "structure_from_learned_potential": {"lattice_angstrom": [[9.228, 5.328, 0.0], [-9.228, 5.328, 0.0], [0.0, 0.0, 47.12]], "sites_fractional": [["Si", 0.0027, 0.502, 0.5836], ["Si", 0.1619, 0.8328, 0.5813], ["Si", 0.0012, 0.004, 0.5817], ["Si", 0.1694, 0.3348, 0.5798], ["Si", 0.3348, 0.6699, 0.58], ["Si", 0.3328, 0.1654, 0.5802], ["Si", 0.4909, 0.495, 0.5816], ["Si", 0.6666, 0.8364, 0.5814], ["Si", 0.4971, 0.0028, 0.5811], ["Si", 0.6675, 0.3377, 0.5814], ["Si", 0.8311, 0.6671, 0.5808], ["Si", 0.8343, 0.1708, 0.5809], ["C", 0.1655, 0.6677, 0.5687], ["C", 0.33, 0.998, 0.5675], ["C", 0.1674, 0.1675, 0.5674], ["C", 0.3322, 0.5021, 0.5669], ["C", 0.5014, 0.8379, 0.5681], ["C", 0.4996, 0.3342, 0.5679], ["C", 0.6612, 0.6647, 0.5692], ["C", 0.8336, 0.0024, 0.5682], ["C", 0.6661, 0.1691, 0.5686], ["C", 0.8366, 0.502, 0.5687], ["C", 0.9974, 0.8354, 0.5682], ["C", 0.0023, 0.3368, 0.5685], ["Si", 0.1659, 0.6664, 0.5283], ["Si", 0.3325, 0.9993, 0.5278], ["Si", 0.1666, 0.1665, 0.5278], ["Si", 0.3332, 0.5003, 0.5275], ["Si", 0.5005, 0.8345, 0.528], ["Si", 0.5001, 0.3337, 0.528], ["Si", 0.6652, 0.666, 0.5285], ["Si", 0.8334, 0.0004, 0.5282], ["Si", 0.6664, 0.167, 0.5283], ["Si", 0.8343, 0.5003, 0.5284], ["Si", 0.9997, 0.8339, 0.5282], ["Si", 0.0005, 0.3344, 0.5282], ["C", 0.1667, 0.5, 0.5149], ["C", 0.3333, 0.8333, 0.5149], ["C", 0.1667, 1.0, 0.5149], ["C", 0.3333, 0.3333, 0.5149], ["C", 0.5, 0.6667, 0.5149], ["C", 0.5, 0.1667, 0.5149], ["C", 0.6667, 0.5, 0.5149], ["C", 0.8333, 0.8333, 0.5149], ["C", 0.6667, 1.0, 0.5149], ["C", 0.8333, 0.3333, 0.5149], ["C", 0.0, 0.6667, 0.5149], ["C", 0.0, 0.1667, 0.5149], ["Si", 0.1667, 0.5, 0.4747], ["Si", 0.3333, 0.8333, 0.4747], ["Si", 0.1667, 1.0, 0.4747], ["Si", 0.3333, 0.3333, 0.4747], ["Si", 0.5, 0.6667, 0.4747], ["Si", 0.5, 0.1667, 0.4747], ["Si", 0.6667, 0.5, 0.4747], ["Si", 0.8333, 0.8333, 0.4747], ["Si", 0.6667, 1.0, 0.4747], ["Si", 0.8333, 0.3333, 0.4747], ["Si", 0.0, 0.6667, 0.4747], ["Si", 0.0, 0.1667, 0.4747], ["C", 0.1667, 0.6667, 0.4613], ["C", 0.3333, 0.0, 0.4613], ["C", 0.1667, 0.1667, 0.4613], ["C", 0.3333, 0.5, 0.4613], ["C", 0.5, 0.8333, 0.4613], ["C", 0.5, 0.3333, 0.4613], ["C", 0.6667, 0.6667, 0.4613], ["C", 0.8333, 0.0, 0.4613], ["C", 0.6667, 0.1667, 0.4613], ["C", 0.8333, 0.5, 0.4613], ["C", 0.0, 0.8333, 0.4613], ["C", 0.0, 0.3333, 0.4613], ["Si", 0.1667, 0.6667, 0.4213], ["Si", 0.3333, 0.0, 0.4213], ["Si", 0.1667, 0.1667, 0.4213], ["Si", 0.3333, 0.5, 0.4213], ["Si", 0.5, 0.8333, 0.4213], ["Si", 0.5, 0.3333, 0.4213], ["Si", 0.6667, 0.6667, 0.4213], ["Si", 0.8333, 0.0, 0.4213], ["Si", 0.6667, 0.1667, 0.4213], ["Si", 0.8333, 0.5, 0.4213], ["Si", 0.0, 0.8333, 0.4213], ["Si", 0.0, 0.3333, 0.4213], ["C", 1.0, 0.5, 0.408], ["C", 0.1667, 0.8333, 0.408], ["C", 0.0, 0.0, 0.408], ["C", 0.1667, 0.3333, 0.408], ["C", 0.3333, 0.6667, 0.408], ["C", 0.3333, 0.1667, 0.408], ["C", 0.5, 0.5, 0.408], ["C", 0.6667, 0.8333, 0.408], ["C", 0.5, 1.0, 0.408], ["C", 0.6667, 0.3333, 0.408], ["C", 0.8333, 0.6667, 0.408], ["C", 0.8333, 0.1667, 0.408], ["Si", 1.0, 0.5, 0.3678], ["Si", 0.1667, 0.8333, 0.3678], ["Si", 0.0, 0.0, 0.3678], ["Si", 0.1667, 0.3333, 0.3678], ["Si", 0.3333, 0.6667, 0.3678], ["Si", 0.3333, 0.1667, 0.3678], ["Si", 0.5, 0.5, 0.3678], ["Si", 0.6667, 0.8333, 0.3678], ["Si", 0.5, 1.0, 0.3678], ["Si", 0.6667, 0.3333, 0.3678], ["Si", 0.8333, 0.6667, 0.3678], ["Si", 0.8333, 0.1667, 0.3678], ["C", 0.1667, 0.6667, 0.3545], ["C", 0.3333, 0.0, 0.3545], ["C", 0.1667, 0.1667, 0.3545], ["C", 0.3333, 0.5, 0.3545], ["C", 0.5, 0.8333, 0.3545], ["C", 0.5, 0.3333, 0.3545], ["C", 0.6667, 0.6667, 0.3545], ["C", 0.8333, 0.0, 0.3545], ["C", 0.6667, 0.1667, 0.3545], ["C", 0.8333, 0.5, 0.3545], ["C", 0.0, 0.8333, 0.3545], ["C", 0.0, 0.3333, 0.3545], ["H", 0.1667, 0.6667, 0.3318], ["H", 0.3333, 0.0, 0.3318], ["H", 0.1667, 0.1667, 0.3318], ["H", 0.3333, 0.5, 0.3318], ["H", 0.5, 0.8333, 0.3318], ["H", 0.5, 0.3333, 0.3318], ["H", 0.6667, 0.6667, 0.3318], ["H", 0.8333, 0.0, 0.3318], ["H", 0.6667, 0.1667, 0.3318], ["H", 0.8333, 0.5, 0.3318], ["H", 0.0, 0.8333, 0.3318], ["H", 0.0, 0.3333, 0.3318], ["Si", 0.995, 0.4971, 0.001], ["Si", 0.1629, 0.837, 0.9973], ["Si", 0.9968, 0.0014, 0.0004], ["Si", 0.1699, 0.341, 0.9994], ["Si", 0.3314, 0.6648, 0.9995], ["Si", 0.3273, 0.1649, 0.9982], ["Si", 0.5026, 0.5016, 0.0003], ["Si", 0.6656, 0.836, 0.9996], ["Si", 0.4995, 0.9981, 0.9981], ["Si", 0.6631, 0.3351, 0.0005], ["Si", 0.8298, 0.6655, 0.0003], ["Si", 0.8347, 0.1728, 0.0009], ["C", 0.1638, 0.6681, 0.0114], ["C", 0.3321, 0.0001, 0.0117], ["C", 0.1646, 0.1701, 0.0125], ["C", 0.3361, 0.502, 0.0133], ["C", 0.4967, 0.8318, 0.0129], ["C", 0.4949, 0.331, 0.0132], ["C", 0.6663, 0.6696, 0.0137], ["C", 0.8319, 0.0038, 0.0132], ["C", 0.6647, 0.168, 0.0126], ["C", 0.8311, 0.5, 0.0142], ["C", 0.9969, 0.8333, 0.0127], ["C", 0.0023, 0.3356, 0.0142], ["Si", 0.1663, 0.6677, 0.0526], ["Si", 0.3332, 1.0, 0.0524], ["Si", 0.1666, 0.1677, 0.053], ["Si", 0.3343, 0.5003, 0.0534], ["Si", 0.4991, 0.8328, 0.053], ["Si", 0.4986, 0.3323, 0.0533], ["Si", 0.6666, 0.6674, 0.0535], ["Si", 0.8331, 0.0007, 0.0533], ["Si", 0.6658, 0.1669, 0.0531], ["Si", 0.833, 0.5, 0.0538], ["Si", 0.9995, 0.833, 0.0531], ["Si", 0.0007, 0.3335, 0.0538], ["C", 0.1667, 0.5, 0.0667], ["C", 0.3333, 0.8333, 0.0667], ["C", 0.1667, 1.0, 0.0667], ["C", 0.3333, 0.3333, 0.0667], ["C", 0.5, 0.6667, 0.0667], ["C", 0.5, 0.1667, 0.0667], ["C", 0.6667, 0.5, 0.0667], ["C", 0.8333, 0.8333, 0.0667], ["C", 0.6667, 1.0, 0.0667], ["C", 0.8333, 0.3333, 0.0667], ["C", 0.0, 0.6667, 0.0667], ["C", 0.0, 0.1667, 0.0667], ["Si", 0.1667, 0.5, 0.1069], ["Si", 0.3333, 0.8333, 0.1069], ["Si", 0.1667, 1.0, 0.1069], ["Si", 0.3333, 0.3333, 0.1069], ["Si", 0.5, 0.6667, 0.1069], ["Si", 0.5, 0.1667, 0.1069], ["Si", 0.6667, 0.5, 0.1069], ["Si", 0.8333, 0.8333, 0.1069], ["Si", 0.6667, 1.0, 0.1069], ["Si", 0.8333, 0.3333, 0.1069], ["Si", 0.0, 0.6667, 0.1069], ["Si", 0.0, 0.1667, 0.1069], ["C", 0.1667, 0.6667, 0.1203], ["C", 0.3333, 0.0, 0.1203], ["C", 0.1667, 0.1667, 0.1203], ["C", 0.3333, 0.5, 0.1203], ["C", 0.5, 0.8333, 0.1203], ["C", 0.5, 0.3333, 0.1203], ["C", 0.6667, 0.6667, 0.1203], ["C", 0.8333, 0.0, 0.1203], ["C", 0.6667, 0.1667, 0.1203], ["C", 0.8333, 0.5, 0.1203], ["C", 0.0, 0.8333, 0.1203], ["C", 0.0, 0.3333, 0.1203], ["Si", 0.1667, 0.6667, 0.1603], ["Si", 0.3333, 0.0, 0.1603], ["Si", 0.1667, 0.1667, 0.1603], ["Si", 0.3333, 0.5, 0.1603], ["Si", 0.5, 0.8333, 0.1603], ["Si", 0.5, 0.3333, 0.1603], ["Si", 0.6667, 0.6667, 0.1603], ["Si", 0.8333, 0.0, 0.1603], ["Si", 0.6667, 0.1667, 0.1603], ["Si", 0.8333, 0.5, 0.1603], ["Si", 0.0, 0.8333, 0.1603], ["Si", 0.0, 0.3333, 0.1603], ["C", 1.0, 0.5, 0.1736], ["C", 0.1667, 0.8333, 0.1736], ["C", 0.0, 0.0, 0.1736], ["C", 0.1667, 0.3333, 0.1736], ["C", 0.3333, 0.6667, 0.1736], ["C", 0.3333, 0.1667, 0.1736], ["C", 0.5, 0.5, 0.1736], ["C", 0.6667, 0.8333, 0.1736], ["C", 0.5, 1.0, 0.1736], ["C", 0.6667, 0.3333, 0.1736], ["C", 0.8333, 0.6667, 0.1736], ["C", 0.8333, 0.1667, 0.1736], ["Si", 1.0, 0.5, 0.2137], ["Si", 0.1667, 0.8333, 0.2137], ["Si", 0.0, 0.0, 0.2137], ["Si", 0.1667, 0.3333, 0.2137], ["Si", 0.3333, 0.6667, 0.2137], ["Si", 0.3333, 0.1667, 0.2137], ["Si", 0.5, 0.5, 0.2137], ["Si", 0.6667, 0.8333, 0.2137], ["Si", 0.5, 1.0, 0.2137], ["Si", 0.6667, 0.3333, 0.2137], ["Si", 0.8333, 0.6667, 0.2137], ["Si", 0.8333, 0.1667, 0.2137], ["C", 0.1667, 0.6667, 0.2271], ["C", 0.3333, 0.0, 0.2271], ["C", 0.1667, 0.1667, 0.2271], ["C", 0.3333, 0.5, 0.2271], ["C", 0.5, 0.8333, 0.2271], ["C", 0.5, 0.3333, 0.2271], ["C", 0.6667, 0.6667, 0.2271], ["C", 0.8333, 0.0, 0.2271], ["C", 0.6667, 0.1667, 0.2271], ["C", 0.8333, 0.5, 0.2271], ["C", 0.0, 0.8333, 0.2271], ["C", 0.0, 0.3333, 0.2271], ["H", 0.1667, 0.6667, 0.2498], ["H", 0.3333, 0.0, 0.2498], ["H", 0.1667, 0.1667, 0.2498], ["H", 0.3333, 0.5, 0.2498], ["H", 0.5, 0.8333, 0.2498], ["H", 0.5, 0.3333, 0.2498], ["H", 0.6667, 0.6667, 0.2498], ["H", 0.8333, 0.0, 0.2498], ["H", 0.6667, 0.1667, 0.2498], ["H", 0.8333, 0.5, 0.2498], ["H", 0.0, 0.8333, 0.2498], ["H", 0.0, 0.3333, 0.2498], ["O", 0.4831, 0.0123, 0.6159], ["B", 0.0543, 0.5224, 0.6466], ["O", 0.2164, 0.5111, 0.9221], ["O", 0.9228, 0.7088, 0.8047], ["O", 0.8413, 0.1997, 0.9659], ["O", 0.7903, 0.9461, 0.7865], ["B", 0.7069, 0.8491, 0.6436], ["O", 0.0814, 0.1142, 0.9151], ["O", 0.5701, 0.1347, 0.8466], ["O", 0.8743, 0.3352, 0.9248], ["B", 0.4229, 0.8236, 0.7732], ["B", 0.5689, 0.8509, 0.7245], ["O", 0.3166, 0.6382, 0.9648], ["O", 0.4405, 0.6778, 0.6594], ["O", 0.0609, 0.0649, 0.8178], ["B", 0.1563, 0.3465, 0.7631], ["B", 0.318, 0.3794, 0.6296], ["O", 0.6712, 0.848, 0.6158], ["B", 0.4265, 0.0334, 0.8453], ["O", 0.6567, 0.2582, 0.7476], ["B", 0.4443, 0.0641, 0.9152], ["O", 0.9605, 0.4616, 0.6687], ["O", 0.2782, 0.6862, 0.8842], ["O", 0.3023, 0.3478, 0.6575], ["O", 0.3501, 0.5378, 0.8219], ["O", 0.0052, 0.5005, 0.6185], ["O", 0.1868, 0.3325, 0.6149], ["O", 0.7631, 0.4387, 0.7897], ["O", 0.5438, 0.2684, 0.6583], ["O", 0.9923, 0.5898, 0.7606], ["B", 0.8718, 0.187, 0.8625], ["O", 0.975, 0.1902, 0.8799], ["O", 0.3383, 0.1593, 0.6146], ["O", 0.5081, 0.5207, 0.6818], ["O", 0.6813, 0.7267, 0.6576], ["O", 0.5778, 0.5506, 0.8138], ["O", 0.7017, 0.3905, 0.8454], ["Nb", 0.4699, 0.1185, 0.7527], ["O", 0.8312, 0.6747, 0.857], ["B", 0.6702, 0.8725, 0.7697], ["B", 0.1865, 0.5884, 0.9034], ["O", 0.0707, 0.3969, 0.7507], ["O", 0.563, 0.9706, 0.716], ["O", 0.5138, 0.9914, 0.9641], ["B", 0.9888, 0.4797, 0.6977], ["O", 0.278, 0.4354, 0.7029], ["Nb", 0.7526, 0.5458, 0.8199], ["O", 0.2984, 0.1497, 0.9637], ["O", 0.1077, 0.2156, 0.7756], ["O", 0.1494, 0.8248, 0.6157], ["B", 0.8497, 0.6376, 0.6418], ["B", 0.4688, 0.9961, 0.7005], ["O", 0.9753, 0.4664, 0.9663], ["B", 0.9023, 0.4592, 0.9117], ["Nb", 0.9507, 0.6957, 0.8867], ["B", 0.69, 0.2616, 0.8532], ["O", 0.5321, 0.8156, 0.914], ["O", 0.0792, 0.3645, 0.8202], ["B", 0.3595, 0.4299, 0.6819], ["O", 0.6643, 0.3689, 0.9658], ["B", 0.6564, 0.3795, 0.6432], ["O", 0.4574, 0.9783, 0.6722], ["O", 0.4508, 0.4637, 0.6161], ["B", 0.3292, 0.6541, 0.6421], ["Nb", 0.1398, 0.0074, 0.9394], ["O", 0.5307, 0.7945, 0.7803], ["B", 0.2628, 0.7905, 0.8694], ["Nb", 0.2672, 0.5636, 0.7307], ["Nb", 0.9443, 0.1271, 0.642], ["Nb", 0.6396, 0.9581, 0.935], ["B", 0.5434, 0.6403, 0.6665], ["O", 0.8789, 0.4027, 0.7164], ["O", 0.8073, 0.2684, 0.8669], ["O", 0.3551, 0.3211, 0.8157], ["O", 0.9982, 0.8375, 0.9129], ["O", 0.7962, 0.6289, 0.9658], ["O", 0.5363, 0.5008, 0.9657], ["O", 0.2059, 0.963, 0.6571], ["O", 0.6729, 0.8524, 0.9655], ["O", 0.2994, 0.4498, 0.7596], ["O", 0.0022, 0.0007, 0.9659], ["B", 0.6657, 0.5001, 0.9631], ["O", 0.0424, 0.5609, 0.9015], ["O", 0.3976, 0.0549, 0.7149], ["O", 0.7506, 0.5106, 0.6545], ["O", 0.0286, 0.2421, 0.6695], ["O", 0.8507, 0.189, 0.6154], ["O", 0.8268, 0.0369, 0.9165], ["O", 0.3129, 0.032, 0.9137], ["O", 0.8245, 0.6664, 0.6148], ["O", 0.7772, 0.9737, 0.6587], ["O", 0.8395, 0.1103, 0.8373], ["O", 0.6876, 0.8793, 0.7408], ["Nb", 0.406, 0.0799, 0.6447], ["O", 0.4579, 0.7155, 0.7192], ["B", 0.4309, 0.4664, 0.8167], ["O", 0.5741, 0.0952, 0.9128], ["B", 0.96, 0.1136, 0.9047], ["O", 0.3516, 0.674, 0.6138], ["O", 0.3326, 0.0582, 0.8293], ["O", 0.6688, 0.3449, 0.6155], ["O", 0.1798, 0.6879, 0.8141], ["O", 0.46, 0.9685, 0.7756], ["B", 0.8967, 0.3336, 0.9531], ["B", 0.2097, 0.4567, 0.8217], ["B", 0.1064, 0.8433, 0.6425], ["O", 0.1501, 0.8538, 0.9631], ["O", 0.197, 0.6081, 0.6533], ["O", 0.0088, 0.0204, 0.6163], ["O", 0.1839, 0.9449, 0.7801], ["O", 0.8122, 0.5096, 0.9056], ["O", 0.1311, 0.7819, 0.867], ["B", 0.2397, 0.5082, 0.9508], ["O", 0.2936, 0.7272, 0.7608], ["O", 0.1828, 0.375, 0.9645], ["Nb", 0.9269, 0.1269, 0.8022], ["O", 0.3852, 0.9057, 0.8589], ["Nb", 0.0997, 0.7397, 0.7881], ["Nb", 0.8672, 0.3871, 0.7578], ["Nb", 0.2416, 0.1201, 0.8028], ["O", 0.9781, 0.7395, 0.6544], ["O", 0.8564, 0.2323, 0.7807], ["O", 0.3804, 0.2071, 0.7684], ["O", 0.1269, 0.5756, 0.7078]]}, "structure_after_r2scan": {"lattice_angstrom": [[9.228, 5.328, 0.0], [-9.228, 5.328, 0.0], [0.0, 0.0, 47.12]], "sites_fractional": [["Si", 0.0041, 0.5019, 0.5841], ["Si", 0.164, 0.8326, 0.5812], ["Si", 0.0031, 0.0026, 0.5819], ["Si", 0.1705, 0.3336, 0.5801], ["Si", 0.3364, 0.6687, 0.5805], ["Si", 0.335, 0.1646, 0.5806], ["Si", 0.4925, 0.4942, 0.5816], ["Si", 0.6679, 0.8366, 0.5818], ["Si", 0.4986, 0.0016, 0.5808], ["Si", 0.6689, 0.3368, 0.5815], ["Si", 0.8326, 0.667, 0.5814], ["Si", 0.8359, 0.1701, 0.5815], ["C", 0.1674, 0.6671, 0.5691], ["C", 0.3314, 0.9977, 0.5676], ["C", 0.1691, 0.167, 0.5677], ["C", 0.333, 0.5012, 0.5673], ["C", 0.5021, 0.8364, 0.5683], ["C", 0.5013, 0.3337, 0.568], ["C", 0.663, 0.665, 0.5697], ["C", 0.8352, 0.0019, 0.5685], ["C", 0.6678, 0.1687, 0.5688], ["C", 0.8377, 0.5019, 0.5691], ["C", 0.9987, 0.8341, 0.5683], ["C", 0.0035, 0.3366, 0.569], ["Si", 0.1662, 0.6662, 0.5285], ["Si", 0.3327, 0.9993, 0.5279], ["Si", 0.1669, 0.1663, 0.5279], ["Si", 0.3332, 0.5, 0.5277], ["Si", 0.5005, 0.8342, 0.5281], ["Si", 0.5003, 0.3335, 0.5281], ["Si", 0.6655, 0.666, 0.5287], ["Si", 0.8337, 0.0003, 0.5284], ["Si", 0.6669, 0.1669, 0.5284], ["Si", 0.8347, 0.5003, 0.5286], ["Si", 0.9998, 0.8337, 0.5282], ["Si", 0.0008, 0.3345, 0.5284], ["C", 0.1667, 0.5, 0.5149], ["C", 0.3333, 0.8333, 0.5149], ["C", 0.1667, 1.0, 0.5149], ["C", 0.3333, 0.3333, 0.5149], ["C", 0.5, 0.6667, 0.5149], ["C", 0.5, 0.1667, 0.5149], ["C", 0.6667, 0.5, 0.5149], ["C", 0.8333, 0.8333, 0.5149], ["C", 0.6667, 1.0, 0.5149], ["C", 0.8333, 0.3333, 0.5149], ["C", 0.0, 0.6667, 0.5149], ["C", 0.0, 0.1667, 0.5149], ["Si", 0.1667, 0.5, 0.4747], ["Si", 0.3333, 0.8333, 0.4747], ["Si", 0.1667, 1.0, 0.4747], ["Si", 0.3333, 0.3333, 0.4747], ["Si", 0.5, 0.6667, 0.4747], ["Si", 0.5, 0.1667, 0.4747], ["Si", 0.6667, 0.5, 0.4747], ["Si", 0.8333, 0.8333, 0.4747], ["Si", 0.6667, 1.0, 0.4747], ["Si", 0.8333, 0.3333, 0.4747], ["Si", 0.0, 0.6667, 0.4747], ["Si", 0.0, 0.1667, 0.4747], ["C", 0.1667, 0.6667, 0.4613], ["C", 0.3333, 0.0, 0.4613], ["C", 0.1667, 0.1667, 0.4613], ["C", 0.3333, 0.5, 0.4613], ["C", 0.5, 0.8333, 0.4613], ["C", 0.5, 0.3333, 0.4613], ["C", 0.6667, 0.6667, 0.4613], ["C", 0.8333, 0.0, 0.4613], ["C", 0.6667, 0.1667, 0.4613], ["C", 0.8333, 0.5, 0.4613], ["C", 0.0, 0.8333, 0.4613], ["C", 0.0, 0.3333, 0.4613], ["Si", 0.1667, 0.6667, 0.4213], ["Si", 0.3333, 0.0, 0.4213], ["Si", 0.1667, 0.1667, 0.4213], ["Si", 0.3333, 0.5, 0.4213], ["Si", 0.5, 0.8333, 0.4213], ["Si", 0.5, 0.3333, 0.4213], ["Si", 0.6667, 0.6667, 0.4213], ["Si", 0.8333, 0.0, 0.4213], ["Si", 0.6667, 0.1667, 0.4213], ["Si", 0.8333, 0.5, 0.4213], ["Si", 0.0, 0.8333, 0.4213], ["Si", 0.0, 0.3333, 0.4213], ["C", 1.0, 0.5, 0.408], ["C", 0.1667, 0.8333, 0.408], ["C", 0.0, 0.0, 0.408], ["C", 0.1667, 0.3333, 0.408], ["C", 0.3333, 0.6667, 0.408], ["C", 0.3333, 0.1667, 0.408], ["C", 0.5, 0.5, 0.408], ["C", 0.6667, 0.8333, 0.408], ["C", 0.5, 1.0, 0.408], ["C", 0.6667, 0.3333, 0.408], ["C", 0.8333, 0.6667, 0.408], ["C", 0.8333, 0.1667, 0.408], ["Si", 1.0, 0.5, 0.3678], ["Si", 0.1667, 0.8333, 0.3678], ["Si", 0.0, 0.0, 0.3678], ["Si", 0.1667, 0.3333, 0.3678], ["Si", 0.3333, 0.6667, 0.3678], ["Si", 0.3333, 0.1667, 0.3678], ["Si", 0.5, 0.5, 0.3678], ["Si", 0.6667, 0.8333, 0.3678], ["Si", 0.5, 1.0, 0.3678], ["Si", 0.6667, 0.3333, 0.3678], ["Si", 0.8333, 0.6667, 0.3678], ["Si", 0.8333, 0.1667, 0.3678], ["C", 0.1667, 0.6667, 0.3545], ["C", 0.3333, 0.0, 0.3545], ["C", 0.1667, 0.1667, 0.3545], ["C", 0.3333, 0.5, 0.3545], ["C", 0.5, 0.8333, 0.3545], ["C", 0.5, 0.3333, 0.3545], ["C", 0.6667, 0.6667, 0.3545], ["C", 0.8333, 0.0, 0.3545], ["C", 0.6667, 0.1667, 0.3545], ["C", 0.8333, 0.5, 0.3545], ["C", 0.0, 0.8333, 0.3545], ["C", 0.0, 0.3333, 0.3545], ["H", 0.1667, 0.6667, 0.3318], ["H", 0.3333, 0.0, 0.3318], ["H", 0.1667, 0.1667, 0.3318], ["H", 0.3333, 0.5, 0.3318], ["H", 0.5, 0.8333, 0.3318], ["H", 0.5, 0.3333, 0.3318], ["H", 0.6667, 0.6667, 0.3318], ["H", 0.8333, 0.0, 0.3318], ["H", 0.6667, 0.1667, 0.3318], ["H", 0.8333, 0.5, 0.3318], ["H", 0.0, 0.8333, 0.3318], ["H", 0.0, 0.3333, 0.3318], ["Si", 0.9943, 0.4934, 0.0011], ["Si", 0.1633, 0.8326, 0.9983], ["Si", 0.9975, 0.9976, 0.0006], ["Si", 0.1695, 0.3368, 0.0002], ["Si", 0.3307, 0.6609, 0.9996], ["Si", 0.3279, 0.1621, 0.999], ["Si", 0.5024, 0.4992, 0.0006], ["Si", 0.6657, 0.8333, 0.9999], ["Si", 0.5007, 0.9963, 0.9983], ["Si", 0.6634, 0.3328, 0.0007], ["Si", 0.83, 0.6633, 0.0006], ["Si", 0.8347, 0.1693, 0.0014], ["C", 0.1637, 0.6645, 0.0116], ["C", 0.3329, 0.9975, 0.0119], ["C", 0.1646, 0.1669, 0.0128], ["C", 0.3361, 0.4994, 0.0136], ["C", 0.4964, 0.8291, 0.0128], ["C", 0.495, 0.3286, 0.0134], ["C", 0.6664, 0.6676, 0.0139], ["C", 0.8325, 0.0008, 0.0132], ["C", 0.6651, 0.1661, 0.0128], ["C", 0.8316, 0.498, 0.0143], ["C", 0.9972, 0.8302, 0.0131], ["C", 0.0021, 0.3327, 0.0144], ["Si", 0.1661, 0.6668, 0.0527], ["Si", 0.3335, 0.9995, 0.0526], ["Si", 0.1664, 0.1671, 0.0531], ["Si", 0.3345, 0.5, 0.0535], ["Si", 0.4989, 0.8321, 0.0529], ["Si", 0.4985, 0.3318, 0.0533], ["Si", 0.6665, 0.6671, 0.0535], ["Si", 0.8333, 0.0002, 0.0534], ["Si", 0.6658, 0.1667, 0.0532], ["Si", 0.8331, 0.4997, 0.0538], ["Si", 0.9992, 0.8322, 0.0532], ["Si", 0.0006, 0.333, 0.0539], ["C", 0.1667, 0.5, 0.0667], ["C", 0.3333, 0.8333, 0.0667], ["C", 0.1667, 1.0, 0.0667], ["C", 0.3333, 0.3333, 0.0667], ["C", 0.5, 0.6667, 0.0667], ["C", 0.5, 0.1667, 0.0667], ["C", 0.6667, 0.5, 0.0667], ["C", 0.8333, 0.8333, 0.0667], ["C", 0.6667, 1.0, 0.0667], ["C", 0.8333, 0.3333, 0.0667], ["C", 0.0, 0.6667, 0.0667], ["C", 0.0, 0.1667, 0.0667], ["Si", 0.1667, 0.5, 0.1069], ["Si", 0.3333, 0.8333, 0.1069], ["Si", 0.1667, 1.0, 0.1069], ["Si", 0.3333, 0.3333, 0.1069], ["Si", 0.5, 0.6667, 0.1069], ["Si", 0.5, 0.1667, 0.1069], ["Si", 0.6667, 0.5, 0.1069], ["Si", 0.8333, 0.8333, 0.1069], ["Si", 0.6667, 1.0, 0.1069], ["Si", 0.8333, 0.3333, 0.1069], ["Si", 0.0, 0.6667, 0.1069], ["Si", 0.0, 0.1667, 0.1069], ["C", 0.1667, 0.6667, 0.1203], ["C", 0.3333, 0.0, 0.1203], ["C", 0.1667, 0.1667, 0.1203], ["C", 0.3333, 0.5, 0.1203], ["C", 0.5, 0.8333, 0.1203], ["C", 0.5, 0.3333, 0.1203], ["C", 0.6667, 0.6667, 0.1203], ["C", 0.8333, 0.0, 0.1203], ["C", 0.6667, 0.1667, 0.1203], ["C", 0.8333, 0.5, 0.1203], ["C", 0.0, 0.8333, 0.1203], ["C", 0.0, 0.3333, 0.1203], ["Si", 0.1667, 0.6667, 0.1603], ["Si", 0.3333, 0.0, 0.1603], ["Si", 0.1667, 0.1667, 0.1603], ["Si", 0.3333, 0.5, 0.1603], ["Si", 0.5, 0.8333, 0.1603], ["Si", 0.5, 0.3333, 0.1603], ["Si", 0.6667, 0.6667, 0.1603], ["Si", 0.8333, 0.0, 0.1603], ["Si", 0.6667, 0.1667, 0.1603], ["Si", 0.8333, 0.5, 0.1603], ["Si", 0.0, 0.8333, 0.1603], ["Si", 0.0, 0.3333, 0.1603], ["C", 1.0, 0.5, 0.1736], ["C", 0.1667, 0.8333, 0.1736], ["C", 0.0, 0.0, 0.1736], ["C", 0.1667, 0.3333, 0.1736], ["C", 0.3333, 0.6667, 0.1736], ["C", 0.3333, 0.1667, 0.1736], ["C", 0.5, 0.5, 0.1736], ["C", 0.6667, 0.8333, 0.1736], ["C", 0.5, 1.0, 0.1736], ["C", 0.6667, 0.3333, 0.1736], ["C", 0.8333, 0.6667, 0.1736], ["C", 0.8333, 0.1667, 0.1736], ["Si", 1.0, 0.5, 0.2137], ["Si", 0.1667, 0.8333, 0.2137], ["Si", 0.0, 0.0, 0.2137], ["Si", 0.1667, 0.3333, 0.2137], ["Si", 0.3333, 0.6667, 0.2137], ["Si", 0.3333, 0.1667, 0.2137], ["Si", 0.5, 0.5, 0.2137], ["Si", 0.6667, 0.8333, 0.2137], ["Si", 0.5, 1.0, 0.2137], ["Si", 0.6667, 0.3333, 0.2137], ["Si", 0.8333, 0.6667, 0.2137], ["Si", 0.8333, 0.1667, 0.2137], ["C", 0.1667, 0.6667, 0.2271], ["C", 0.3333, 0.0, 0.2271], ["C", 0.1667, 0.1667, 0.2271], ["C", 0.3333, 0.5, 0.2271], ["C", 0.5, 0.8333, 0.2271], ["C", 0.5, 0.3333, 0.2271], ["C", 0.6667, 0.6667, 0.2271], ["C", 0.8333, 0.0, 0.2271], ["C", 0.6667, 0.1667, 0.2271], ["C", 0.8333, 0.5, 0.2271], ["C", 0.0, 0.8333, 0.2271], ["C", 0.0, 0.3333, 0.2271], ["H", 0.1667, 0.6667, 0.2498], ["H", 0.3333, 0.0, 0.2498], ["H", 0.1667, 0.1667, 0.2498], ["H", 0.3333, 0.5, 0.2498], ["H", 0.5, 0.8333, 0.2498], ["H", 0.5, 0.3333, 0.2498], ["H", 0.6667, 0.6667, 0.2498], ["H", 0.8333, 0.0, 0.2498], ["H", 0.6667, 0.1667, 0.2498], ["H", 0.8333, 0.5, 0.2498], ["H", 0.0, 0.8333, 0.2498], ["H", 0.0, 0.3333, 0.2498], ["O", 0.4865, 0.0077, 0.6157], ["B", 0.0602, 0.5284, 0.6474], ["O", 0.2382, 0.4973, 0.922], ["O", 0.9416, 0.671, 0.8], ["O", 0.8421, 0.1927, 0.9662], ["O", 0.8145, 0.9021, 0.7878], ["B", 0.7145, 0.8541, 0.6433], ["O", 0.086, 0.1001, 0.9165], ["O", 0.6013, 0.0935, 0.8477], ["O", 0.8934, 0.3268, 0.9245], ["B", 0.4473, 0.7745, 0.7757], ["B", 0.592, 0.8159, 0.7238], ["O", 0.3145, 0.6295, 0.965], ["O", 0.427, 0.657, 0.6612], ["O", 0.0874, 0.0253, 0.8202], ["B", 0.1791, 0.2995, 0.7644], ["B", 0.3212, 0.3694, 0.6293], ["O", 0.6694, 0.8499, 0.6162], ["B", 0.4581, 0.9961, 0.8442], ["O", 0.6805, 0.2006, 0.7493], ["B", 0.4574, 0.0677, 0.9157], ["O", 0.9757, 0.4547, 0.6701], ["O", 0.2924, 0.6399, 0.8794], ["O", 0.307, 0.3281, 0.6569], ["O", 0.3763, 0.5032, 0.8231], ["O", 0.0075, 0.5012, 0.6195], ["O", 0.1872, 0.328, 0.6157], ["O", 0.7948, 0.3952, 0.7903], ["O", 0.5499, 0.2692, 0.659], ["O", 0.0223, 0.5432, 0.7611], ["B", 0.8971, 0.1716, 0.8611], ["O", 0.9919, 0.18, 0.881], ["O", 0.3424, 0.1589, 0.6152], ["O", 0.5186, 0.5109, 0.6783], ["O", 0.6782, 0.7303, 0.658], ["O", 0.6014, 0.5153, 0.8115], ["O", 0.6957, 0.3498, 0.8436], ["Nb", 0.4922, 0.07, 0.7557], ["O", 0.8656, 0.6398, 0.8529], ["B", 0.6934, 0.8356, 0.7708], ["B", 0.206, 0.5632, 0.9014], ["O", 0.0941, 0.3493, 0.7515], ["O", 0.5899, 0.9157, 0.7061], ["O", 0.5186, 0.9921, 0.9643], ["B", 0.0107, 0.4491, 0.6985], ["O", 0.3072, 0.3927, 0.7057], ["Nb", 0.776, 0.5123, 0.8183], ["O", 0.2998, 0.1439, 0.9643], ["O", 0.1323, 0.169, 0.777], ["O", 0.1559, 0.8268, 0.6156], ["B", 0.8581, 0.6367, 0.6417], ["B", 0.4948, 0.9606, 0.699], ["O", 0.9741, 0.4588, 0.9665], ["B", 0.9254, 0.452, 0.9116], ["Nb", 0.9833, 0.6862, 0.8853], ["B", 0.7086, 0.2335, 0.8508], ["O", 0.5253, 0.8155, 0.9154], ["O", 0.1079, 0.32, 0.822], ["B", 0.3755, 0.4069, 0.6808], ["O", 0.6643, 0.3666, 0.966], ["B", 0.6621, 0.3777, 0.6434], ["O", 0.4804, 0.9919, 0.672], ["O", 0.4521, 0.4592, 0.6162], ["B", 0.3287, 0.6546, 0.6427], ["Nb", 0.1481, 0.998, 0.9405], ["O", 0.557, 0.7469, 0.7819], ["B", 0.2889, 0.7549, 0.8663], ["Nb", 0.2891, 0.5186, 0.7325], ["Nb", 0.9621, 0.1362, 0.6412], ["Nb", 0.6443, 0.9567, 0.9356], ["B", 0.5415, 0.6324, 0.6651], ["O", 0.903, 0.3658, 0.7173], ["O", 0.8397, 0.261, 0.8617], ["O", 0.3781, 0.2867, 0.8166], ["O", 0.0146, 0.8256, 0.9105], ["O", 0.7958, 0.6263, 0.9661], ["O", 0.5359, 0.4981, 0.966], ["O", 0.2185, 0.9578, 0.658], ["O", 0.6726, 0.8482, 0.9658], ["O", 0.3217, 0.4062, 0.7618], ["O", 0.0056, 0.9912, 0.9662], ["B", 0.6657, 0.4978, 0.9631], ["O", 0.0672, 0.5509, 0.9016], ["O", 0.4171, 0.9836, 0.7201], ["O", 0.7615, 0.5086, 0.6546], ["O", 0.0377, 0.2383, 0.6709], ["O", 0.8546, 0.1889, 0.616], ["O", 0.8308, 0.0257, 0.9165], ["O", 0.3245, 0.0301, 0.9151], ["O", 0.827, 0.6685, 0.6156], ["O", 0.7994, 0.9782, 0.6578], ["O", 0.8646, 0.0774, 0.8385], ["O", 0.7074, 0.8633, 0.7423], ["Nb", 0.4159, 0.0792, 0.6444], ["O", 0.4798, 0.677, 0.7234], ["B", 0.4564, 0.4321, 0.8163], ["O", 0.5883, 0.102, 0.9132], ["B", 0.9662, 0.0997, 0.9055], ["O", 0.3554, 0.668, 0.6145], ["O", 0.3657, 0.0325, 0.8308], ["O", 0.6702, 0.3406, 0.6158], ["O", 0.1772, 0.6395, 0.8173], ["O", 0.4855, 0.92, 0.7784], ["B", 0.9032, 0.326, 0.9532], ["B", 0.2367, 0.4159, 0.8233], ["B", 0.1162, 0.8416, 0.6427], ["O", 0.1521, 0.8448, 0.9638], ["O", 0.2006, 0.6325, 0.6531], ["O", 0.0145, 0.0167, 0.6165], ["O", 0.216, 0.9085, 0.7822], ["O", 0.8401, 0.5072, 0.9055], ["O", 0.1713, 0.7732, 0.8688], ["B", 0.2464, 0.4983, 0.9512], ["O", 0.3138, 0.677, 0.7653], ["O", 0.1836, 0.3667, 0.9653], ["Nb", 0.9504, 0.082, 0.8037], ["O", 0.4132, 0.8597, 0.854], ["Nb", 0.1242, 0.6989, 0.7879], ["Nb", 0.8928, 0.3429, 0.7587], ["Nb", 0.2686, 0.0846, 0.8042], ["O", 0.9869, 0.7369, 0.6545], ["O", 0.8866, 0.1924, 0.7828], ["O", 0.4108, 0.1696, 0.7705], ["O", 0.1523, 0.5314, 0.7085]]}, "definitions": "The barrier for holes is the channel's valence edge less the insulator's, and that for electrons is the insulator's conduction edge less the channel's. By our own rule, the glass's valence edge passes over one filled level for every 20 anions, which in oxides usually puts it 0.2 to 0.7 eV under the highest, and with nitrogen can put it further. Its conduction edge passes over up to as many empty levels that are spread over fewer than ten atoms.", "run_times": ["r²SCAN and HSE06 on the channel's crystal (8 atoms): 8 s on 16 vCPUs (Intel Xeon).", "melt, quench and vibrations of the glass with PET-MAD, 6 runs (112 atoms): 1,916 to 3,108 s each on 4 vCPUs (AMD EPYC).", "r²SCAN relaxation of the glass in the DFT code, 6 runs (112 atoms): 292 to 1,281 s each on 16 vCPUs (AMD EPYC, Intel Xeon).", "levels of the glass in the DFT code, once with HSE06 and twice with dielectric-dependent PBE0, 6 runs (112 atoms): 316 to 474 s each on 16 vCPUs (AMD EPYC, Intel Xeon).", "melt and quench of the insulator on the channel with PET-MAD, 10 runs (292 atoms): 987 to 1,894 s each on 16 vCPUs (AMD EPYC, Intel Xeon).", "r²SCAN relaxation of the stack in the DFT code, 10 runs (388 atoms): 258 to 511 s each on 16 vCPUs (AMD EPYC, Intel Xeon)."]}